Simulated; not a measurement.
{"formula": "Ba3Mg3Zn2", "space_group": "Cmcm", "property": "orbital make-up of the electronic states", "method": {"name": "r²SCAN, with Löwdin's projections of the states", "program": "our DFT code", "known_error": "In our tests on 61 crystals, our DFT code and VASP agreed within 0.05 eV on a centre and 1 point on a share nine times in ten, but another choice of orbitals often changes a share by 10 to 60% of itself, and typically moves a centre by 0.1 eV, or by 0.3 for an early metal's d and 0.7 for a metal's p."}, "notes": ["Our DFT code projects the states on free atoms' orbitals, made orthogonal by Löwdin's method, and our own script averages over energy, so counts and shares are approximate."], "caution": "The crystal's structure or ground state is in some doubt; see the notes after the results.", "values": {"filled_shells": null, "shares_at_the_fermi_level_percent": null}, "structure": {"cell": {"a": 5.593, "b": 12.373, "c": 15.262}, "sites": [["Ba", "4c", 0, 0.0482, 0.25], ["Ba", "8f", 0, 0.1625, 0.5313], ["Mg", "4c", 0, 0.7279, 0.25], ["Mg", "8f", 0, 0.4691, 0.5991], ["Zn", "8f", 0, 0.3198, 0.1693]], "relaxed_in": "r²SCAN", "starting_structure": "a calculated one from the Alexandria database"}, "ground_state": {"method": "r²SCAN", "program": "our DFT code", "energy_above_hull_meV_per_atom": 110, "magnetic_order": "ferromagnetic", "kind_of_order_is_decided_in_this_method": false}, "notes_on_the_results": {"notes": ["A run for this analysis departs from the ground state's: a moment differs by 1.31 μB. So one of the two isn't converged, or they are in different states. For that reason its figures, which follow, don't count as the crystal's values. Filled states per atom, of the shells that this analysis covers, with their centre, and in brackets their mean energies around the 10% and the 90% mark: Ba 5p, 6.0 electrons at −14.24 eV (−14.70 to −13.97); Zn 3d, 10.0 electrons at −7.28 eV (−7.61 to −7.05). Energies are from the Fermi level, and states are counted down to −17 eV. A shell may have gaps between its marks, and a little weight in a distant band can pull either one far out.", "A run for this analysis departs from the ground state's: a moment differs by 1.31 μB. So one of the two isn't converged, or they are in different states. For that reason its figures, which follow, don't count as the crystal's values. States at the Fermi level, per eV and per atom of each element: Ba 5d 1.183 and Zn 3d 0.005. So the states there are 64% Ba 5d and 36% in other orbitals. The d shell of Ba is wide enough to take in part of its neighbours' states, so its share can be too high. All the states, of both spins, per eV and atom: 0.699 at the Fermi level. Below it they average 0.809 over 0.3 eV and 0.580 over 1.5 eV, and above it 0.966 and 0.763. Within 1.5 eV of the Fermi level, and averaged over about 0.1 eV, that density is highest (1.00) at +0.20 eV. It is lowest (0.30) at −1.25 eV.", "The remaining notes are on the crystal's structure and ground state.", "The magnetic order is undecided, since a rougher run with opposed spins, which are slight within the atomic spheres, ended near or below parallel spins and wasn't followed up. DFT often gives a metal weak moments that the real one lacks, so this one's may not be real."]}, "run_times": {"this_property": ["Our DFT code, r²SCAN single point with density of states, 8 runs (16 atoms, 845-point k-mesh for the density of states, spin-polarised): from 4.2 min (147 k-points) to 13 min (484 k-points) on 16 vCPUs (Intel Xeon), summing to 64 min.", "Of these, the runs added for the analysis of the shells (methods run: r²SCAN) used 8.1 vCPU-hours.", "Of these, the runs added for the analysis of the Fermi level (methods run: r²SCAN) used 9.1 vCPU-hours.", "A calculation may also rest on runs that weren't added for it."]}}